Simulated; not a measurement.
{"material": "amorphous SiO₂/largely crystalline HfO₂ with an oxide layer of 75% Tc and 25% B", "family": "dipole layers between amorphous silica and largely crystalline hafnia", "design": {"dopant": "B", "codopant": "Tc", "share": 75}, "added_cations_1e14_per_cm2": {"B": 1.81, "Tc": 5.44}, "method": "Learned potentials made this structure. NEP89 quenched the two films, and PET-MAD relaxed them, and then, with every mass set to 25 u, melted the middle of the stack at 5000 K, held it at 3200 K for 4.5 ps, cooled it to 1400 K in 9 ps and then to 100 K, and relaxed it. r²SCAN at 500 eV (PAW, Γ point, dipole correction) then relaxed it for up to 12 steps, towards 0.12 eV/Å. Atoms tagged 0 stayed where the potentials put them, and those tagged 2 moved as one body. The undoped stacks' and crystalline oxides' values were calculated beforehand in the DFT code, with the same PAW files. A threshold shift is the vacuum step of a blank, which is the same stack with a layer of HfO₂, less this stack's. In trials with Tc alone, no chain of bonds joined the silica to the hafnia in 8 of 11 cells. The shift of such a cell is that of two separate faces with the oxide between them, and not of a bonded gate stack.", "check_against_measurements": "This method missed its check: for six elements, differences between mean shifts were 0.32 V off, where 0.25 was allowed and predicting no change gives 0.44. That supports a large change's direction, and not its size. The other quantities are unchecked. No measured shift was compared for B. No measured shift was compared for Tc.", "limits": "There is no silicon channel, gate metal or fixed charge, and the layer was put at the interface by hand. The potentials have no explicit long-range electrostatics. PET-MAD's energies favour large dipoles more than r²SCAN's do, so it probably exaggerates differences between layers. The slab's free faces can set its gap. The melt's height is fixed by an assumed volume for each oxide, which the added thickness mostly repeats.", "note": "This is one small glass. Its step scatters from glass to glass by 0.6 to 1.2 V, depending on the layer, so only the mean of many is a prediction. A state's shares are as the DFT code divides it among the atoms, and another division would give other shares.", "zero_of_the_shifts": "The blank only adds HfO₂ to HfO₂, which should shift nothing, yet its vacuum step lies 0.26 ± 0.05 V from that of the stack with no layer, for an unknown cause. So the zero of these shifts is unsure by about that much, and those from the blank were mostly more negative than the measured ones.", "r2SCAN": {"vacuum_step_hafnia_less_silica_eV": -1.261, "slab_gap_eV": 1.748, "highest_filled_state_shares": {"O": 0.95, "Si": 0.0, "Hf": 0.05, "Tc": 0.0, "B": 0.0}, "lowest_empty_state_shares": {"O": 0.48, "Si": 0.0, "Hf": 0.01, "Tc": 0.5, "B": 0.01}, "threshold_shift_V": 0.487, "largest_force_left_eV_per_angstrom": 0.114, "dopants": {"B": {"effective_coordination_number": 2.93, "oxygen_bond_angstrom": 1.364, "share_of_its_oxygens_on_Si": 0.0, "share_of_its_oxygens_on_Hf": 0.4}, "Tc": {"effective_coordination_number": 3.74, "oxygen_bond_angstrom": 1.711, "share_of_its_oxygens_on_Si": 0.0, "share_of_its_oxygens_on_Hf": 0.26}}, "Si_O_Si_bridges": 48, "oxygens_on_one_Si": 0, "O_O_bonds": 0}, "structure_from_the_learned_potentials": {"cell_angstrom": [10.5, 10.5, 32.0], "elements": "O O O O O O Si O O O O Si O Si O O O O O O Si Si O O O Si O O Si Si O O Si O O O Si Si O O O Si O Si O Si O O O O O Si Si Si O O Si Si O Si O Si O Si O O O Si O O O Si O O O Hf O O O Hf Hf Hf O O O Hf Hf O O O O O O O O O O O Hf O O Hf O Hf O Hf O O Hf Hf O O Hf O O Hf Hf Hf O O O O O Hf Hf Hf O O O O O O Hf O O O Hf Hf O O Hf Hf O O O O O Tc O O O Tc O O O O Tc O O B O O O O O Tc O Tc O O Tc O O B O O", "tags": "10001101011011010100010001101011110100110100101110011000110110110010001012112222121121221212222111111221211221212112211222212111121221121112221211111111111111111111111111111111", "positions_angstrom": [[0.101, 5.526, 12.768], [0.661, 9.747, 8.419], [6.392, 0.08, 6.154], [7.056, 6.276, 8.044], [9.266, 1.085, 12.016], [6.578, 4.412, 9.879], [3.548, 4.322, 8.666], [1.232, 0.277, 12.805], [1.014, 5.761, 5.796], [1.818, 9.174, 10.822], [6.095, 8.014, 12.922], [2.032, 4.522, 6.095], [4.049, 6.809, 11.913], [6.56, 9.357, 10.193], [0.21, 8.219, 6.301], [8.634, 2.074, 9.69], [8.786, 9.761, 7.144], [3.612, 5.376, 9.862], [6.623, 9.384, 8.568], [3.448, 2.837, 9.313], [7.683, 5.137, 8.975], [4.658, 8.284, 12.151], [4.848, 4.446, 7.696], [6.923, 8.059, 6.218], [3.56, 4.6, 5.443], [10.329, 6.039, 9.754], [4.978, 4.268, 11.892], [0.083, 6.417, 8.207], [1.562, 10.263, 9.669], [8.781, 2.547, 8.168], [7.451, 8.097, 10.74], [2.494, 4.698, 12.187], [1.879, 9.308, 12.442], [3.453, 9.128, 12.881], [0.452, 0.403, 6.04], [0.624, 2.891, 12.264], [10.4, 6.648, 6.597], [6.131, 1.59, 6.721], [0.64, 4.727, 10.299], [8.844, 7.511, 12.863], [1.228, 3.154, 5.646], [0.939, 4.429, 11.89], [7.602, 1.926, 7.28], [0.953, 1.858, 6.607], [0.098, 7.235, 10.804], [5.069, 4.354, 6.09], [8.762, 5.751, 9.983], [5.06, 9.066, 10.77], [7.268, 2.849, 11.804], [2.431, 1.623, 7.216], [10.278, 2.245, 7.661], [0.373, 1.334, 11.888], [8.015, 1.572, 11.097], [3.51, 1.493, 8.409], [5.62, 2.829, 5.769], [5.017, 1.381, 7.875], [7.384, 7.295, 12.176], [6.546, 4.286, 11.508], [8.871, 6.285, 6.111], [3.796, 5.29, 11.473], [0.827, 1.048, 10.347], [7.275, 6.494, 6.452], [7.141, 5.676, 12.121], [10.36, 7.112, 12.42], [2.263, 4.556, 7.707], [8.531, 4.134, 8.036], [7.05, 0.299, 10.8], [10.399, 9.663, 6.973], [6.222, 5.468, 5.697], [3.064, 0.186, 9.218], [0.945, 8.13, 13.078], [7.186, 9.444, 7.033], [0.502, 9.101, 22.715], [4.046, 10.157, 26.545], [9.317, 4.232, 20.895], [9.244, 8.01, 22.463], [9.283, 2.51, 24.543], [7.543, 7.717, 26.499], [7.548, 10.16, 26.547], [5.794, 3.758, 26.127], [5.79, 2.787, 22.391], [7.545, 1.1, 25.022], [2.194, 4.19, 20.87], [9.217, 9.478, 20.978], [4.044, 2.464, 26.494], [0.496, 5.441, 21.245], [4.049, 6.344, 25.021], [9.296, 10.48, 24.733], [0.541, 6.61, 22.9], [4.043, 4.907, 26.553], [5.809, 4.19, 20.901], [2.289, 2.504, 24.542], [0.549, 4.904, 26.557], [9.291, 7.758, 24.542], [5.798, 10.481, 24.73], [7.625, 1.362, 22.851], [0.594, 6.729, 16.39], [7.996, 2.845, 18.826], [2.341, 2.818, 22.444], [7.559, 3.893, 22.666], [0.612, 1.394, 22.727], [5.798, 9.009, 26.119], [5.792, 2.508, 24.539], [4.085, 5.427, 21.189], [7.544, 4.909, 26.557], [9.302, 2.852, 22.405], [0.553, 3.922, 22.709], [0.539, 2.462, 26.498], [9.293, 3.759, 26.132], [5.771, 7.992, 22.416], [5.797, 5.228, 24.737], [3.798, 4.67, 19.081], [7.546, 6.347, 25.027], [4.051, 6.626, 22.889], [2.317, 6.721, 20.955], [2.299, 9.006, 26.12], [0.55, 6.341, 25.025], [7.452, 0.035, 21.285], [4.029, 3.949, 22.637], [2.305, 7.753, 24.535], [7.538, 2.466, 26.5], [4.053, 7.715, 26.493], [9.297, 5.232, 24.745], [2.3, 8.088, 22.42], [4.045, 1.095, 25.02], [0.412, 0.022, 21.253], [2.208, 9.701, 20.96], [7.521, 6.588, 22.87], [3.944, 2.246, 18.093], [0.554, 7.712, 26.492], [9.296, 1.532, 20.746], [2.297, 5.226, 24.735], [9.296, 9.011, 26.125], [7.806, 6.605, 16.412], [5.862, 9.383, 20.877], [0.547, 10.153, 26.55], [7.536, 5.375, 21.196], [4.163, 0.073, 21.026], [3.955, 1.377, 22.814], [2.294, 10.478, 24.731], [0.545, 1.094, 25.024], [2.295, 3.758, 26.127], [9.491, 1.393, 17.192], [5.798, 7.757, 24.535], [6.016, 1.646, 15.957], [7.697, 5.657, 19.006], [7.497, 9.126, 22.762], [2.938, 3.14, 19.11], [6.141, 4.365, 16.986], [0.538, 5.869, 18.999], [0.471, 8.736, 18.416], [7.724, 5.218, 17.344], [9.289, 6.696, 20.982], [4.054, 9.142, 22.559], [6.386, 3.745, 14.246], [5.836, 1.394, 20.952], [1.132, 7.088, 17.929], [2.806, 7.125, 17.903], [2.832, 1.871, 20.52], [1.008, 10.038, 18.376], [5.07, 7.253, 15.618], [9.088, 4.343, 16.928], [6.867, 9.344, 15.83], [4.068, 10.246, 19.035], [7.793, 0.158, 18.975], [5.569, 8.565, 16.557], [0.34, 0.457, 19.14], [8.919, 1.436, 18.764], [3.907, 3.326, 15.362], [4.159, 9.75, 16.709], [5.562, 3.227, 15.618], [5.758, 6.644, 20.922], [2.106, 10.284, 17.651], [3.475, 10.116, 17.865], [6.006, 8.017, 18.088], [1.469, 3.261, 18.314]]}, "structure_after_r2SCAN": {"cell_angstrom": [10.5, 10.5, 32.0], "elements": "O O O O O O Si O O O O Si O Si O O O O O O Si Si O O O Si O O Si Si O O Si O O O Si Si O O O Si O Si O Si O O O O O Si Si Si O O Si Si O Si O Si O Si O O O Si O O O Si O O O Hf O O O Hf Hf Hf O O O Hf Hf O O O O O O O O O O O Hf O O Hf O Hf O Hf O O Hf Hf O O Hf O O Hf Hf Hf O O O O O Hf Hf Hf O O O O O O Hf O O O Hf Hf O O Hf Hf O O O O O Tc O O O Tc O O O O Tc O O B O O O O O Tc O Tc O O Tc O O B O O", "tags": "10001101011011010100010001101011110100110100101110011000110110110010001012112222121121221212222111111221211221212112211222212111121221121112221211111111111111111111111111111111", "positions_angstrom": [[0.108, 5.536, 12.764], [0.661, 9.747, 8.419], [6.392, 0.08, 6.154], [7.056, 6.276, 8.044], [9.267, 1.092, 12.015], [6.576, 4.412, 9.879], [3.548, 4.322, 8.666], [1.236, 0.287, 12.796], [1.014, 5.761, 5.796], [1.813, 9.171, 10.818], [6.088, 8.009, 12.932], [2.032, 4.522, 6.095], [4.046, 6.817, 11.905], [6.563, 9.365, 10.192], [0.21, 8.219, 6.301], [8.628, 2.092, 9.697], [8.786, 9.761, 7.144], [3.619, 5.378, 9.861], [6.623, 9.384, 8.568], [3.448, 2.837, 9.313], [7.683, 5.137, 8.975], [4.657, 8.287, 12.152], [4.848, 4.446, 7.696], [6.923, 8.059, 6.218], [3.56, 4.6, 5.443], [10.323, 6.045, 9.752], [4.983, 4.275, 11.9], [0.083, 6.417, 8.207], [1.562, 10.265, 9.664], [8.781, 2.547, 8.168], [7.451, 8.108, 10.748], [2.496, 4.702, 12.184], [1.876, 9.314, 12.435], [3.448, 9.13, 12.88], [0.452, 0.403, 6.04], [0.62, 2.9, 12.253], [10.4, 6.648, 6.597], [6.131, 1.59, 6.721], [0.643, 4.74, 10.297], [8.839, 7.509, 12.868], [1.228, 3.154, 5.646], [0.942, 4.438, 11.883], [7.602, 1.926, 7.28], [0.953, 1.858, 6.607], [0.08, 7.248, 10.8], [5.069, 4.354, 6.09], [8.759, 5.75, 9.986], [5.066, 9.074, 10.778], [7.266, 2.856, 11.826], [2.431, 1.623, 7.216], [10.278, 2.245, 7.661], [0.372, 1.342, 11.878], [8.012, 1.581, 11.1], [3.51, 1.493, 8.409], [5.62, 2.829, 5.769], [5.017, 1.381, 7.875], [7.379, 7.3, 12.178], [6.546, 4.291, 11.504], [8.871, 6.285, 6.111], [3.8, 5.295, 11.472], [0.825, 1.049, 10.341], [7.275, 6.494, 6.452], [7.141, 5.68, 12.123], [10.354, 7.118, 12.414], [2.263, 4.556, 7.707], [8.531, 4.134, 8.036], [7.053, 0.304, 10.801], [10.399, 9.663, 6.973], [6.222, 5.468, 5.697], [3.064, 0.186, 9.218], [0.938, 8.14, 13.073], [7.186, 9.444, 7.033], [0.362, 9.342, 23.191], [3.911, 10.399, 27.005], [9.191, 4.44, 21.346], [9.104, 8.229, 22.918], [9.148, 2.752, 25.004], [7.408, 7.959, 26.96], [7.413, 10.401, 27.008], [5.659, 4.0, 26.588], [5.656, 3.016, 22.854], [7.41, 1.341, 25.483], [2.05, 4.415, 21.318], [9.085, 9.686, 21.436], [3.909, 2.706, 26.955], [0.366, 5.665, 21.709], [3.914, 6.586, 25.482], [9.16, 10.722, 25.194], [0.402, 6.851, 23.35], [3.908, 5.149, 27.013], [5.673, 4.404, 21.359], [2.154, 2.746, 25.002], [0.414, 5.146, 27.017], [9.156, 8.0, 25.002], [5.662, 10.723, 25.19], [7.497, 1.606, 23.314], [0.382, 6.953, 16.822], [7.972, 3.05, 19.241], [2.213, 3.05, 22.9], [7.427, 4.133, 23.122], [0.477, 1.632, 23.182], [5.663, 9.251, 26.58], [5.656, 2.749, 25.0], [3.956, 5.658, 21.648], [7.409, 5.15, 27.017], [9.17, 3.082, 22.864], [0.421, 4.161, 23.172], [0.404, 2.704, 26.958], [9.158, 4.0, 26.592], [5.639, 8.222, 22.876], [5.662, 5.47, 25.198], [3.653, 4.919, 19.544], [7.41, 6.589, 25.488], [3.912, 6.867, 23.342], [2.184, 6.958, 21.41], [2.164, 9.248, 26.58], [0.414, 6.583, 25.485], [7.325, 0.265, 21.758], [3.888, 4.188, 23.096], [2.17, 7.995, 24.996], [7.403, 2.707, 26.96], [3.918, 7.956, 26.953], [9.162, 5.474, 25.205], [2.167, 8.321, 22.88], [3.91, 1.337, 25.48], [0.272, 0.239, 21.737], [2.063, 9.932, 21.412], [7.39, 6.824, 23.324], [3.792, 2.49, 18.513], [0.419, 7.954, 26.952], [9.144, 1.734, 21.204], [2.162, 5.468, 25.195], [9.161, 9.252, 26.585], [7.638, 6.644, 16.808], [5.739, 9.607, 21.344], [0.412, 10.395, 27.011], [7.401, 5.591, 21.656], [4.039, 0.294, 21.478], [3.817, 1.614, 23.269], [2.158, 10.72, 25.191], [0.409, 1.336, 25.485], [2.16, 3.999, 26.588], [9.323, 1.467, 17.618], [5.663, 7.998, 24.996], [5.591, 1.75, 15.983], [7.534, 5.792, 19.411], [7.367, 9.365, 23.234], [2.808, 3.378, 19.552], [6.233, 4.256, 17.313], [0.395, 6.155, 19.446], [0.35, 8.99, 18.814], [7.684, 5.29, 17.779], [9.148, 6.91, 21.43], [3.917, 9.377, 23.012], [6.244, 3.922, 14.471], [5.704, 1.616, 21.425], [0.969, 7.333, 18.334], [2.638, 7.363, 18.275], [2.716, 2.109, 20.959], [0.886, 10.294, 18.822], [4.857, 7.455, 15.96], [9.162, 4.58, 17.464], [6.666, 9.519, 16.181], [3.961, 10.457, 19.485], [7.625, 0.372, 19.449], [5.381, 8.737, 16.926], [0.185, 0.692, 19.592], [8.808, 1.586, 19.205], [3.804, 3.807, 15.71], [3.995, 9.929, 17.153], [5.424, 3.408, 15.839], [5.632, 6.867, 21.385], [1.993, 10.576, 18.141], [3.354, 10.336, 18.325], [5.864, 8.147, 18.423], [1.326, 3.501, 18.779]]}, "run_times": ["melt and quench of 2 cells with the learned potential PET-MAD, 64 runs (176 atoms): 3,810 to 7,221 s each on 4 vCPUs (AMD EPYC).", "r²SCAN relaxation, 127 runs (176 atoms): 197 to 989 s each on 16 vCPUs (AMD EPYC, Intel Xeon).", "HSE06 single point, 3 runs (176 atoms): 1,290 to 1,454 s each on 16 vCPUs (AMD EPYC, Intel Xeon)."]}